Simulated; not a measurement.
{"formula": "BaCoBr4", "space_group": "I4_1/amd", "property": "effective masses", "method": {"name": "r²SCAN+U+rVV10 without spin–orbit coupling or phonons, as the bare bands' conductivity masses, averaged over each edge's carriers at 300 K", "program": "The DFT code and BoltzTraP2 26.3.1"}, "notes": ["A carrier's mass is the harmonic mean over directions.", "The distance to the next band is the least at one k-point, among the states within 0.1 eV of the edge.", "The moments are held in their order, which a real crystal may have lost at 300 K. Another order, even of nearly the same energy, can halve or double a heavy mass.", "These masses can depend strongly on the U, and with the same U two codes differed by a quarter in one of our tests. Real carriers in such a crystal may hop as small polarons, which are left out.", "Coordinates of k are in the reciprocal axes of the conventional cell.", "The remaining notes are on the crystal's structure and ground state.", "In our tests on five chlorides and bromides, the gap in r²SCAN with a U was up to 1.5 eV too narrow.", "r²SCAN+U+rVV10 can choose the wrong magnetic order, or give one to a crystal that really has none."], "caution": "Some of these results are doubtful; see the notes after them.", "structure": {"origin_choice": 2, "cell": {"a": 10.104, "c": 8.616}, "sites": [["Ba", "4a", 0, 0.75, 0.125], ["Co", "4b", 0, 0.25, 0.375], ["Br", "16h", 0, 0.0662, 0.1973]], "relaxed_in": "r²SCAN+U+rVV10 (U = 2.3 eV on Co)", "starting_structure": "a calculated one from the Alexandria database"}, "values": {"electron_mass_mₑ": 15, "electron_masses_by_direction_mₑ": {"in the ab plane": 11, "along c": 36}, "electron_density_of_states_mass_mₑ": 13, "effective_density_of_conduction_states_at_300_K_per_cm3": 1.2e+21, "conduction_bottom_at": "zone-boundary point k = (0.5, 0.5, 0)", "distance_to_the_next_conduction_band_of_its_spin_eV": 0.0, "hole_mass_mₑ": 12, "hole_masses_by_direction_mₑ": {"in the ab plane": 21, "along c": 6.6}, "hole_density_of_states_mass_mₑ": 8.0, "effective_density_of_valence_states_at_300_K_per_cm3": 5.7e+20, "valence_top_at": "Γ", "distance_to_the_next_valence_band_of_its_spin_eV": 0.01}, "ground_state": {"method": "r²SCAN+U+rVV10", "program": "dft", "energy_above_hull_meV_per_atom": 72, "magnetic_order": "antiferromagnetic"}, "notes_on_the_results": {"on_the_method": {"known_error": "We have no test on magnets or on bands as narrow as its electrons' and holes', whose masses depend strongly on the functional and the U, and whose real carriers often hop as small polarons."}}, "run_times": {"this_property": ["r²SCAN+U+rVV10 single point with band energies, 5 runs (12 atoms, 5×5×5 k-mesh, spin-polarised): from 18 s (bands at 18 k-points) to 93 s (bands at 320 k-points) on 16 vCPUs, summing to 4.1 min.", "BoltzTraP2, band interpolation and Boltzmann transport (12 atoms, 20 bands, 111 irreducible k-points): 9 s on 4 vCPUs (AMD EPYC).", "Together these used 66 vCPU-minutes."]}}